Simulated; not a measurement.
{"formula": "LuPO4", "space_group": "I4_1/amd", "property": "relaxed structure and ground state", "method": {"name": "revPBE+D3", "program": "dft", "in_general": "The crystal is relaxed with density functional theory in a plane-wave PAW code, using revPBE+D3, with spin. That is revPBE, a GGA functional, with the D3(BJ) correction for dispersion forces. DFT starts from a learned potential's guess (PET-MAD or PET-OMat) where that lies near the starting structure, and from the starting structure too where the guess goes far. A few collinear magnetic orders are tried wherever a moment survives, and the relaxation keeps the starting symmetry unless such an order lowers it. All this is at 0 K, for perfectly ordered crystals, without zero-point energy, spin–orbit coupling or a Hubbard U."}, "values": {"volume_Å3_per_atom": 11.61, "density_g_per_cm3": 6.43, "formation_energy_eV_per_atom": -2.94, "band_gap_eV": 6.1, "least_direct_gap_eV": 6.1, "magnetic_order": "none"}, "structure": {"origin_choice": 2, "cell": {"a": 6.817, "c": 5.996}, "sites": [["Lu", "4a", 0, 0.75, 0.125], ["P", "4b", 0, 0.25, 0.375], ["O", "16h", 0, 0.0725, 0.2128]], "relaxed_in": "revPBE+D3", "starting_structure": "a measured one from the Crystallography Open Database", "before_relaxation": {"space_group": "I4_1/amd", "origin_choice": 2, "cell": {"a": 6.79, "c": 5.956}, "sites": [["Lu", "4a", 0, 0.75, 0.125], ["P", "4b", 0, 0.25, 0.375], ["O", "16h", 0, 0.0723, 0.2163]]}}, "measured": ["Measured at 298 K: a = 6.790 Å and c = 5.956 Å (Patwe et al., American Mineralogist, 2009; COD 9013507). The relaxed volume is 1.5% larger. In the measured cell, the relaxed fractional coordinates put every atom within 0.03 Å of its measured place."], "notes_on_the_results": {"notes": ["Relaxed LuPO₄: space group I4_1/amd, 12 atoms in the primitive cell, 11.61 Å³ per atom, 6.43 g/cm³", "Neighbours: Lu has 8 O (4 at 2.26 and 4 at 2.36 Å) [distorted LuO₈ triangular dodecahedron]. P has 4 O at 1.55 Å. O has 1 P at 1.55 Å and 2 Lu at 2.26 and 2.36 Å. The shortest Lu–Lu distance is 3.72 Å.", "Formation energy: −2.940 eV per atom, from hcp Lu (space group P6_3/mmc), black P (space group Cmce; measured enthalpies usually start from red P or else from white P, which lies higher) and O₂ molecules.", "Magnetism: no moments survive from a start with parallel spins.", "Band gap (revPBE+D3): 6.10 eV, direct, at Γ."]}, "run_times": {"this_calculation": ["revPBE+D3 single point, 2 runs (12 atoms): 5 s (4×4×4 k-mesh, spin-polarised) and 6 s (256 k-points) on 4 vCPUs (AMD EPYC).", "revPBE+D3 relaxation (12 atoms, 4×4×4 k-mesh, 6 steps): 7 s on 4 vCPUs (AMD EPYC).", "revPBE+D3 single point with band energies, 2 runs (12 atoms, 4×4×4 k-mesh): 3 s (bands at 3 k-points) and 8 s (bands at 50 k-points) on 4 vCPUs.", "s-dftd3, D3 dispersion energies at several volumes (12 atoms): 1 s on 4 vCPUs (AMD EPYC).", "Together these used 2.0 vCPU-minutes."]}}